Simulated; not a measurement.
{"subject": "Segregation of Cl in place of Al to the Σ5 (310)[001] symmetric tilt boundary of RuAl (CsCl type)", "series": ["Guests in place of Al at the Σ5 (310)[001] symmetric tilt boundary of RuAl (CsCl type), in which the guest changes", "Cl in place of Al at the grain boundaries of RuAl (CsCl type), in which the boundary changes"], "method": "Plane-wave PAW r²SCAN, at a cutoff of 450 eV, with no spin–orbit coupling, zero-point energy or entropy. The periodic cell has 156 sites and one guest for every 0.84 nm² of the boundary, 8.9 Å from its images. Its size is fixed, and its second boundary, whose atoms are held, is 12.5 Å away. The learned potential PET-MAD proposed forms at the boundary from 46 starts. r²SCAN relaxed 6 of those forms, mostly the likeliest to be lowest. The perfect crystal, in a cell of 128 sites, was searched likewise. Throughout, the perfect crystal included, the guest replaces one Al atom. It may prefer another sort of site, which isn't compared here. A guest beside a vacancy wasn't tried, and a large one may lie lower there. Relaxations ran to 0.015 eV/Å, looser than the program's default, on 4 k-points with a Gaussian smearing of 0.25 eV. Each energy is a single point on 26 k-points, at a smearing of 0.15 eV, with a search for lower electronic states, extrapolated to no smearing. In those the program solves a few k-points and interpolates to the rest, which isn't its default, and the search's trials take a coarser mesh. The other cells' meshes are about as dense. The other methods are such single points on r²SCAN's lowest structures, scaled to their own volume of RuAl: PBEsol (390 eV, lengths × 0.9975) and RPBE (390 eV, lengths × 1.0131). Neighbours are an element's atoms up to 1.25 times as far as its nearest. A Bader charge is left out where the program warned that the basins are ill-defined. A segregation energy is a form's energy less that of the guest's lowest form in the perfect crystal, so a negative one means that the boundary binds it. Whether the guest would dissolve or precipitate isn't tested.", "known_errors": "In our tests on 6 cases in conducting compounds, twice the area moved the lowest segregation energy by 0.03 eV on average (3% of the mean size, and at most 0.05 eV), and the change in the work of separation by 0.02 eV on average (2% of the mean size, and at most 0.03 eV). Harder searches on other potentials found a form over 0.05 eV lower, in the bulk or at the boundary, in 1 of 20 random cases, and on the faces in 1 of 20. The wider cells were of NiAl, RuAl and TiN, the searches were in those, ZrN and TaN, and neither had a silicide or an antisite.", "lab_check": "Too few measurements could be compared to pass or fail our segregation energies in conducting compounds. Against the only one, a loosely measured free energy in NiAl, r²SCAN bound the guest too strongly, by 438% of the measured size.", "clean_boundary": {"method": "r²SCAN", "crystal": "CsCl type", "sigma": 5, "disorientation_deg": 36.87, "energy_J_m2": 1.424, "excess_volume_A": 0.25, "work_of_separation_J_m2": 3.66, "roomiest_hole_radius_A": 2.05, "roomiest_hole_radius_in_the_bulk_A": 1.67, "repeat_in_coincidence_cells": 1, "found_by": "A search of 759 trials on interatomic potentials, ranked by the learned PET-MAD, varied the grains' slide, the boundary's number of atoms and its repeat, at the crystal's composition. r²SCAN relaxed the lowest candidates, and this is the lowest of those that ended soundly, or the simplest that ties with it."}, "in_the_perfect_crystal": [{"form": "in place of Al", "r²SCAN": {"site_without_the_guest": {"neighbours": "8 Ru at a mean 2.58 Å and 6 Al at a mean 2.98 Å", "Voronoi_volume_A3": 13.3}, "guest_to_neighbours_A": {"Ru": [2.41, 2.42, 2.42, 2.42, 2.57, 2.59, 2.59, 2.61], "Al": [3.09, 3.1, 3.1, 3.11, 3.11, 3.11]}, "guest_Voronoi_volume_A3": 12.6, "largest_move_of_the_host_A": 0.17, "guest_Bader_charge_e": -0.54}}], "at_the_boundary": [{"form": "in place of Al, 0.6 Å from the plane (the roomiest site)", "such_places_per_nm2": 3.55, "r²SCAN": {"site_without_the_guest": {"neighbours": "4 Ru at a mean 2.52 Å and 6 Al at a mean 2.82 Å", "Voronoi_volume_A3": 15.2}, "guest_off_that_site_A": 0.34, "guest_to_neighbours_A": {"Ru": [2.31, 2.31, 2.36, 2.36], "Al": [2.63, 2.77, 2.79, 2.97, 3.11, 3.12]}, "guest_Voronoi_volume_A3": 14.6, "largest_move_of_the_host_A": 0.2, "guest_Bader_charge_e": -0.69, "segregation_energy_eV": -1.83}}, {"form": "in place of Al, 2.0 Å from the plane", "such_places_per_nm2": 3.55, "r²SCAN": {"site_without_the_guest": {"neighbours": "6 Ru at a mean 2.54 Å and 6 Al at a mean 2.91 Å", "Voronoi_volume_A3": 13.8}, "guest_to_neighbours_A": {"Ru": [2.33, 2.33, 2.34, 2.34], "Al": [2.68, 2.8, 3.08, 3.09, 3.09, 3.12]}, "guest_Voronoi_volume_A3": 14.1, "largest_move_of_the_host_A": 0.2, "guest_Bader_charge_e": -0.68, "segregation_energy_eV": -1.12}}, {"form": "in place of Al, 0.7 Å from the plane", "such_places_per_nm2": 3.55, "r²SCAN": {"site_without_the_guest": {"neighbours": "7 Ru at a mean 2.54 Å and 5 Al at a mean 2.97 Å", "Voronoi_volume_A3": 13.5}, "guest_off_that_site_A": 0.91, "guest_to_neighbours_A": {"Al": [2.24, 2.6], "Ru": [2.45, 2.45, 2.49, 2.49]}, "guest_Voronoi_volume_A3": 14.8, "largest_move_of_the_host_A": 0.42, "segregation_energy_eV": -0.77}}, {"form": "in place of Al, 2.5 Å from the plane", "such_places_per_nm2": 3.55, "r²SCAN": {"site_without_the_guest": {"neighbours": "7 Ru at a mean 2.53 Å and 5 Al at a mean 2.97 Å", "Voronoi_volume_A3": 13.3}, "guest_to_neighbours_A": {"Ru": [2.3, 2.31, 2.31, 2.36, 2.36, 2.76, 2.76], "Al": [2.82, 2.98, 3.09, 3.1, 3.27]}, "guest_Voronoi_volume_A3": 12.4, "largest_move_of_the_host_A": 0.19, "guest_Bader_charge_e": -0.62, "segregation_energy_eV": -0.7}}, {"form": "in place of Al, 1.5 Å from the plane (the tightest site)", "such_places_per_nm2": 3.55, "r²SCAN": {"site_without_the_guest": {"neighbours": "7 Ru at a mean 2.50 Å and 5 Al at a mean 2.96 Å", "Voronoi_volume_A3": 13.0}, "guest_off_that_site_A": 0.33, "guest_to_neighbours_A": {"Ru": [2.27, 2.27, 2.33, 2.33, 2.36], "Al": [2.72, 3.04, 3.09, 3.09, 3.14]}, "guest_Voronoi_volume_A3": 12.6, "largest_move_of_the_host_A": 0.2, "guest_Bader_charge_e": -0.62, "segregation_energy_eV": -0.59}}, {"form": "in place of Al, 3.2 Å from the plane", "such_places_per_nm2": 3.55, "r²SCAN": {"site_without_the_guest": {"neighbours": "8 Ru at a mean 2.61 Å and 6 Al at a mean 2.95 Å", "Voronoi_volume_A3": 13.4}, "guest_off_that_site_A": 0.49, "guest_to_neighbours_A": {"Ru": [2.27, 2.27, 2.33, 2.33, 2.76, 2.76], "Al": [2.71, 2.96, 3.07, 3.09, 3.1, 3.28]}, "guest_Voronoi_volume_A3": 13.3, "largest_move_of_the_host_A": 0.14, "guest_Bader_charge_e": -0.53, "segregation_energy_eV": -0.22}}], "lowest_form": {"segregation_energy_eV": {"r²SCAN": -1.83, "PBEsol": -1.82, "RPBE": -1.86}, "agreement": "The methods agree on the sign. In r²SCAN, PBEsol and RPBE the boundary binds the guest. They span 0.04 eV, or 2% of the largest."}, "cohesion": {"method": "The cell is parted at the weakest cut that was found for the clean boundary (others may be as weak) by 13 Å of vacuum, with a dipole correction, and relaxed. The change in the work of separation is the guest's energy on the faces less that in its lowest form at the boundary (Rice and Wang's measure), so a positive one strengthens it and a negative one embrittles it. This is ideal brittle parting, with no plasticity, and it matters only as far as the guest gathers there. r²SCAN relaxed 2 of the potential's forms on the faces.", "lab_check": "Too few measurements could be compared to pass or fail our changes to cohesion in conducting compounds. r²SCAN had the right sign for 0 of 2 guests that mechanical tests find to strengthen NiAl's boundaries, or for 2 of 2 with the guest left where the cut finds it. No other compound was checked.", "doubts": ["Some of these results are doubtful; see the notes after them."], "with_the_guest_in_its_lowest_form_on_or_just_under_either_face": {"form": "1.1 Å beyond the outermost plane of a face that ends in Al, with one Al site left empty 2.0 Å away", "r²SCAN": {"site_without_the_guest": {"neighbours": "4 Ru at a mean 2.47 Å and 4 Al at a mean 2.96 Å"}, "guest_off_that_site_A": 2.02, "guest_to_neighbours_A": {"Ru": [2.34, 2.34]}, "largest_move_of_the_host_A": 0.08, "guest_Bader_charge_e": -0.51, "change_in_work_function_eV": 0.28, "segregation_energy_eV": -4.72}, "change_in_work_of_separation_eV_per_guest": {"r²SCAN": -2.89, "PBEsol": -2.43, "RPBE": -2.91}, "at_this_coverage": {"r²SCAN": {"J_m2": -0.55, "percent_of_the_clean_work": -15.0}}, "agreement": "The methods agree on the sign. In r²SCAN, PBEsol and RPBE it lowers the work of separation of the boundary. They span 0.48 eV, or 16% of the largest."}, "with_the_guest_left_where_that_cut_finds_it": "the same form", "notes_on_the_results": {"doubts": ["In r²SCAN, PBEsol and RPBE, on the faces, the cell without the guest is magnetic, and the guest can change its moments."]}}, "structure": {"about": "The lowest form at the boundary, relaxed in r²SCAN, in Å, from the guest outwards. The boundary is normal to z.", "cell": [[8.949, 0.0, 0.0], [0.0, 9.433, 0.0], [0.0, 0.0, 25.033]], "atoms": "Cl 0.00 0.00 0.00; Ru 1.46 1.03 -1.47; Ru -1.46 1.03 -1.47; Ru -1.50 -1.77 -0.44; Ru 1.50 -1.77 -0.44; Al 0.00 -2.01 1.70; Al 0.00 -0.80 -2.66; Al 0.00 1.07 2.58; Al 0.00 2.89 -0.68; Al 3.09 0.26 0.23; Al -3.10 0.26 0.23; Ru 1.51 2.95 1.43; Ru -1.51 2.95 1.43; Ru 1.50 -0.87 3.36; Ru -1.50 -0.87 3.36; Al 0.00 -3.47 -1.76; Al -2.96 -2.00 1.64; Al 2.96 -2.00 1.64; Al 2.99 -0.78 -2.49; Al -2.99 -0.78 -2.49; Al 0.00 2.13 -3.44; Al -2.96 1.11 2.71; Al 2.96 1.11 2.71; Al -2.97 2.85 -0.71; Al 2.97 2.85 -0.71; Ru 0.00 -4.43 0.49; Ru -1.51 0.25 -4.37; Ru 1.51 0.25 -4.37; Ru 1.50 -2.59 -3.53; Ru -1.50 -2.59 -3.53; Ru 1.50 -3.83 2.48; Ru -1.50 -3.83 2.48; Ru 4.47 -1.80 -0.42; Ru -4.47 1.11 -1.59; Ru -1.49 3.99 -2.40; Ru 1.49 3.99 -2.40; Al 2.98 -3.47 -1.77; Al -2.98 -3.47 -1.77; Al 2.97 2.15 -3.45; Al -2.97 2.15 -3.45; Ru 1.47 1.97 4.43; Ru -1.47 1.97 4.43; Al 0.00 3.77 3.42; Al 0.00 -2.73 4.41; Al 0.00 0.05 5.31; Ru 2.97 -4.44 0.45; Ru -2.97 -4.44 0.45; Ru -4.47 2.85 1.39; Al 0.00 -1.59 -5.40; Ru -4.47 -0.86 3.32; Al 2.99 3.77 3.42; Al -2.99 3.77 3.42; Al 2.99 -2.72 4.39; Al -2.99 -2.73 4.39; Al 2.98 0.06 5.31; Al -2.98 0.06 5.31; Ru 4.47 -2.57 -3.53; Ru 4.47 0.23 -4.36; Al 0.00 -4.51 -4.37; Al 0.00 1.17 -6.22; Ru 1.49 3.08 -5.33; Ru -1.49 3.08 -5.33; Al 2.98 -1.60 -5.40; Al -2.98 -1.60 -5.40; Ru 4.47 -3.82 2.45; Ru 4.47 4.01 -2.40; Ru -4.47 1.97 4.44; Ru 1.49 -1.80 6.27; Ru -1.49 -1.80 6.27; Al 2.99 -4.52 -4.37; Al -2.99 -4.52 -4.37; Al 0.00 2.95 6.31; Al 2.99 1.17 -6.23; Al -2.99 1.17 -6.23; Ru -1.49 -4.64 5.26; Ru 1.49 -4.64 5.26; Ru 1.49 -3.52 -6.28; Ru -1.49 -3.52 -6.28; Ru 1.49 1.03 7.20; Ru -1.49 1.03 7.20; Ru 1.49 -0.67 -7.27; Ru -1.50 -0.67 -7.27; Al 2.98 2.94 6.30; Al -2.98 2.94 6.30; Ru 4.47 3.08 -5.33; Ru 4.47 -1.80 6.26; Al 0.00 -3.72 7.14; Al 0.00 -0.82 8.16; Al 0.00 4.08 -7.22; Ru 4.47 -4.64 5.26; Ru 4.47 -3.52 -6.27; Ru 1.49 2.16 -8.08; Ru -1.49 2.15 -8.08; Al 0.00 -2.57 -8.14; Ru 4.47 1.03 7.20; Ru 4.47 -0.67 -7.28; Al 2.98 -3.72 7.14; Al -2.99 -3.72 7.14; Al 2.98 -0.82 8.16; Al -2.99 -0.82 8.16; Al 2.98 4.08 -7.22; Al -2.98 4.08 -7.22; Al 2.98 -2.57 -8.14; Al -2.98 -2.57 -8.14; Al 0.00 0.37 -9.12; Ru 1.49 3.87 8.17; Ru -1.49 3.87 8.17; Al 0.00 1.95 9.07; Ru 4.47 2.16 -8.08; Ru 1.49 -2.76 9.01; Ru -1.49 -2.76 9.01; Al 2.98 0.37 -9.13; Al -2.98 0.37 -9.13; Al 2.98 1.95 9.07; Al -2.98 1.95 9.07; Ru 4.47 3.87 8.17; Ru 1.49 0.08 10.11; Ru -1.49 0.08 10.12; Al 0.00 3.04 -9.80; Ru 1.49 -1.45 -10.06; Ru -1.49 -1.45 -10.06; Ru 1.49 -4.42 -9.22; Ru -1.49 -4.42 -9.22; Ru 4.47 -2.76 9.01; Al 2.98 3.04 -9.80; Al -2.99 3.04 -9.80; Al 0.00 -1.89 10.78; Al 0.00 -4.55 10.06; Ru 4.47 0.08 10.12; Ru 4.47 -1.45 -10.06; Ru 4.47 -4.42 -9.22; Ru 1.49 1.31 -11.14; Ru -1.49 1.31 -11.14; Al 2.98 -1.88 10.78; Al -2.99 -1.88 10.78; Al 0.00 -3.28 -10.90; Al 2.98 -4.55 10.06; Al -2.99 -4.55 10.06; Ru 1.49 3.01 10.94; Ru -1.49 3.01 10.94; Al 2.98 -3.28 -10.90; Al -2.99 -3.28 -10.90; Al 0.00 1.26 11.77; Ru 4.47 1.31 -11.14; Ru 0.00 -0.84 -12.06; Ru 4.47 3.01 10.94; Al 2.98 1.26 11.77; Al -2.99 1.26 11.77; Ru 2.98 -0.84 -12.06; Ru -2.99 -0.84 -12.06; Ru 1.49 -3.56 12.11; Ru -1.49 -3.56 12.11; Al 0.00 3.84 -12.32; Al 2.98 3.84 -12.32; Al -2.99 3.84 -12.32; Ru 4.47 -3.56 12.11"}, "run_times": ["relaxations with the learned potential PET-MAD, which propose the guest's sites, 3 runs (128 to 156 atoms): 73 to 284 s each on 16 vCPUs (AMD EPYC, Intel Xeon).", "r²SCAN relaxation, 10 runs (128 to 156 atoms): 93 to 494 s each on 8 vCPUs (AMD EPYC).", "r²SCAN single point, with a search for lower electronic states, in the DFT code (128 atoms): 162 s on 16 vCPUs (AMD EPYC).", "r²SCAN single point, with a search for lower electronic states, in the DFT code, 8 runs (128 to 156 atoms): 29 to 248 s each on one H200.", "PBEsol stresses of the perfect crystal, for its lattice, in the DFT code (2 atoms): 5 s on 16 vCPUs (AMD EPYC).", "PBEsol single point, with a search for lower electronic states, in the DFT code, 3 runs (128 to 156 atoms): 19 to 22 s each on one H100.", "RPBE stresses of the perfect crystal, for its lattice, in the DFT code (2 atoms): 5 s on 16 vCPUs (AMD EPYC).", "RPBE single point, with a search for lower electronic states, in the DFT code, 3 runs (128 to 156 atoms): 20 to 84 s each on one H200.", "RPBE single point, with a search for lower electronic states, in the DFT code, 3 runs (128 to 156 atoms): 21 to 69 s each on one H100.", "r²SCAN single point, with a search for lower electronic states, in the DFT code, 5 runs (156 atoms): 43 to 306 s each on one H100.", "PBEsol single point, with a search for lower electronic states, in the DFT code, 3 runs (156 atoms): 22 to 111 s each on one H200.", "r²SCAN relaxation, in which at least one calculation stopped for want of memory: 240 s on 8 vCPUs (AMD EPYC).", "r²SCAN relaxation (156 atoms): 448 s on 16 vCPUs (AMD EPYC).", "r²SCAN relaxation, 4 runs (156 atoms): 20 to 40 s each on one H200.", "r²SCAN relaxation, 2 runs (156 atoms): 24 to 29 s each on one H100.", "r²SCAN single point, with a search for lower electronic states, in the DFT code (156 atoms): 3,758 s on 32 vCPUs (AMD EPYC)."]}